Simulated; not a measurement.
{"series": "Capture at the levels of Re_In in bixbyite In₂O₃", "what_changes": "the charge", "about": "These values are gathered from the members' own records, and the series may have further members that aren't given here. A pair of members is compared in the methods that have both. The methods disagree on it if two put it in opposite orders, each by more than any stated margin, and it's otherwise too close to tell if one is within that margin. Signs are counted likewise. A percentage is null where the mean size is within the margin. Agreement between methods doesn't show that they're right.", "quantities": [{"quantity": "the level above the valence band, in eV", "methods_and_checks": ["DFT, in supercells of 120 to 224 sites, with the screened hybrid HSE06, r²SCAN with 1/ε∞ of exact exchange (DD-r²SCAN), the middle-range hybrid HISS and plain r²SCAN. Each has its own band edges and its own curves, along the line between the two charges' minima. A small v is a vacancy. HSE06's levels passed their lab check, missing 55 measured ones, mostly in Si, Ge and GaN, by 0.13 eV on average (10% of the gap), while HISS's and r²SCAN's failed it. HSE06's differences within a host missed by 0.14 eV, nearly their own mean size, its only three in oxides were about 0.4 eV too shallow, and no gate oxide or silicon nitride was checked."], "members": [{"member": "(+4/+3)", "note": "It lies on site 2 of In's 2 kinds (6 O at a mean 2.19 Å in the crystal).", "HSE06": 0.69, "DD-r²SCAN": 0.98, "HISS": 0.89, "r²SCAN": 0.16}, {"member": "(+3/+2)", "note": "It lies on site 2 of In's 2 kinds (6 O at a mean 2.19 Å in the crystal).", "HSE06": 1.58, "DD-r²SCAN": 1.87, "HISS": 1.86, "r²SCAN": 0.97}], "agreement": {"margin": 0.03, "all methods": {"on_each_member's_sign": {"disagree": 0}, "on_each_pair's_order": {"agree": 1, "disagree": 0}}, "DD-r²SCAN against HSE06": {"on_each_member's_sign": {"disagree": 0}, "on_each_pair's_order": {"agree": 1, "disagree": 0}, "mean_difference": 0.29, "mean_absolute_difference_as_percent_of_the_mean_size": 25.6, "mean_absolute_difference_in_changes_between_members_as_percent_of_their_mean_size": 0.0}, "HISS against HSE06": {"on_each_member's_sign": {"disagree": 0}, "on_each_pair's_order": {"agree": 1, "disagree": 0}, "mean_absolute_difference_as_percent_of_the_mean_size": 21.1, "mean_absolute_difference_in_changes_between_members_as_percent_of_their_mean_size": 9.0}, "r²SCAN against HSE06": {"on_each_member's_sign": {"disagree": 0}, "on_each_pair's_order": {"agree": 1, "disagree": 0}, "mean_difference": -0.57, "mean_absolute_difference_as_percent_of_the_mean_size": 50.2, "mean_absolute_difference_in_changes_between_members_as_percent_of_their_mean_size": 9.0}}}, {"quantity": "the mean of the two charges' relaxation energies, in eV", "methods_and_checks": ["DFT, in supercells of 120 to 224 sites, with the screened hybrid HSE06, r²SCAN with 1/ε∞ of exact exchange (DD-r²SCAN), the middle-range hybrid HISS and plain r²SCAN. Each has its own band edges and its own curves, along the line between the two charges' minima. A small v is a vacancy. These missed their lab check: 20 in HSE06, mostly in GaN, were too large by 0.17 eV on average (53% of their mean), as an offset and not a factor, though changes within a host were good to 28%."], "members": [{"member": "(+4/+3)", "note": "It lies on site 2 of In's 2 kinds (6 O at a mean 2.19 Å in the crystal).", "HSE06": 0.8, "DD-r²SCAN": 0.84, "HISS": 0.9, "r²SCAN": 0.67}, {"member": "(+3/+2)", "note": "It lies on site 2 of In's 2 kinds (6 O at a mean 2.19 Å in the crystal). r²SCAN's rests on an extended curve.", "HSE06": 1.01, "DD-r²SCAN": 1.07, "HISS": 1.14}]}, {"quantity": "the classical barrier to capturing an electron, in eV, where the level is in the gap and the curves give one under 2.5", "methods_and_checks": ["DFT, in supercells of 120 to 224 sites, with the screened hybrid HSE06, r²SCAN with 1/ε∞ of exact exchange (DD-r²SCAN), the middle-range hybrid HISS and plain r²SCAN. Each has its own band edges and its own curves, along the line between the two charges' minima. A small v is a vacancy. These missed their lab check: half of 16 in HSE06 were 0.12 to 2.3 eV where the measured activation energy is under 0.09, so a high one doesn't show that the real capture is slow."], "members": [{"member": "(+4/+3)", "note": "It lies on site 2 of In's 2 kinds (6 O at a mean 2.19 Å in the crystal). HSE06's and r²SCAN's rest on an extended curve."}, {"member": "(+3/+2)", "note": "It lies on site 2 of In's 2 kinds (6 O at a mean 2.19 Å in the crystal). DD-r²SCAN's and r²SCAN's rest on an extended curve.", "HSE06": 0.0, "DD-r²SCAN": 0.07, "HISS": 0.06, "r²SCAN": 0.01}]}, {"quantity": "the classical barrier to capturing a hole, in eV, where the level is in the gap and the curves give one under 2.5", "methods_and_checks": ["DFT, in supercells of 120 to 224 sites, with the screened hybrid HSE06, r²SCAN with 1/ε∞ of exact exchange (DD-r²SCAN), the middle-range hybrid HISS and plain r²SCAN. Each has its own band edges and its own curves, along the line between the two charges' minima. A small v is a vacancy. These missed their lab check: half of 16 in HSE06 were 0.12 to 2.3 eV where the measured activation energy is under 0.09, so a high one doesn't show that the real capture is slow."], "members": [{"member": "(+4/+3)", "note": "It lies on site 2 of In's 2 kinds (6 O at a mean 2.19 Å in the crystal).", "HSE06": 0.0, "DD-r²SCAN": 0.01, "HISS": 0.0}, {"member": "(+3/+2)", "note": "It lies on site 2 of In's 2 kinds (6 O at a mean 2.19 Å in the crystal). HSE06's, DD-r²SCAN's, HISS's and r²SCAN's rest on an extended curve.", "r²SCAN": 0.0}]}]}